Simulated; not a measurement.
{"material": "amorphous Zr₁O₁.₄₅N₀.₃₆ on Si", "family": "amorphous insulators on silicon, germanium and other cubic channels", "design": {"channel": "Si", "host": "Zr", "guest": null, "share": 0.4, "nitrogen": 0.2}, "what": "one periodic stack of amorphous Zr₁O₁.₄₅N₀.₃₆ and Si(001), with two interfaces", "formula": "Zr41N18O71Si88", "method": "A stack is periodic, with two abrupt interfaces on Si(001), and has no native oxide, interlayer, hydrogen or fixed charge. The insulator has just enough extra anions to take the electrons of the faces' cut bonds. The insulator was melted and quenched between the faces by the learned potential PET-MAD, with every mass set to 25 u, under restraints that keep the channel whole, its back bonds free of anions, the anions apart and the film unpolarised. Then r²SCAN relaxed it for up to about eight steps at one k-point, with the channel's inner planes held, and lined up the two sides by the potentials at their atoms. The insulator's edges are medians over 6 cells of the glass alone, which PET-MAD quenched and r²SCAN relaxed. They are from PBE0 with 1/ε∞ of exact exchange, in one snapshot of PET-MAD's zero-point and 300 K vibrations. The channel's edges are HSE06's at r²SCAN's lattice, with the valence edge raised as spin–orbit coupling raises r²SCAN's. The code is our DFT code, but for the channel's lattice and spin–orbit shift and the glass's ε∞, which are VASP's.", "check_against_measurements": {"summary": "This method failed its check, against internal photoemission from one group on 12 channels and photoemission from seven groups on silicon. Between channels, a change in the insulator's conduction edge over the channel's valence edge was 0.68 eV off (root mean square), where 0.5 was allowed and predicting no change gives 0.70. A change of insulator was 0.69 eV off for electrons, against 0.64, and 0.87 for holes, against 0.92. Without silica, both were about twice as far off as predicting no change. Against internal photoemission, the conduction edges of insulators other than silica lay 0.5 eV too low on silicon, on average, and 0.5 eV too high on germanium. Barriers for holes were 0.7 eV too high on average, and Al₂O₃'s and HfO₂'s on silicon 0.9 to 2.3 eV too high. Nine of the alloy channels weren't compared, SiGe among them. The channel's gap, which the barrier for electrons subtracts, is unchecked, as are the density, the permittivity and the bonds.", "properties": {}}, "caveats": ["The potential feels no long-range field, and it sets where the ions near the interface end up, and so the interface's dipole. Melting eight pairs again in r²SCAN moved their mean barriers by up to 0.7 eV, and the standard errors leave that out.", "A stack has a gap if r²SCAN gives it over 0.3 eV at its one k-point. The others are averaged in, and the mean is unsound if they are the majority.", "By our own rule, a cell is partly crystallised if its cations' strongest Bragg peak is over half a perfect crystal's. Glassy ones have 0.15 to 0.4 of it, and some lie between.", "The hybrid's gaps of these glasses can miss those of real films by about 2 eV either way. Silica's is 9.9 eV against a measured 8.9 (Afanas'ev and Stesmans, 2000)."], "why_null": "On silicon, melts by this potential put the conduction edges of Al₂O₃, AlN and ZrO₂ 0.9 to 1.7 eV below those from internal photoemission, so such melts' barriers are left null where the cations are mostly Al or mostly Zr.", "against_photoemission": "This very pair wasn't compared. In the check's ZrO₂ on Si, the insulator's conduction edge over the channel's valence edge is 0.57 eV below the median of 3 series of measurements (whose values span 1.0 eV), and the barrier for holes is 0.30 eV above the median of 3 series of measurements (whose values span 0.6 eV). Nitrogen moves the valence edge, and this design may miss by another amount.", "this_stack": {"electron_barrier_ev": null, "hole_barrier_ev": null, "r2scan_gap_at_one_k_point_ev": 0.974}, "mean_of_all_stacks": {"electron_barrier_ev": null, "hole_barrier_ev": null, "percent_with_a_gap": 100.0}, "partly_crystallised": false, "strongest_bragg_peak_of_the_cations": 0.343, "mean_atom_of_the_channel_faces": {"bonds_to_insulator_anions": 2.0, "bonds_to_insulator_cations": 0.0, "bonds_along_the_face": 0.0, "share_with_under_four_bonds": 0.0}, "largest_force_left_ev_angstrom": 0.044, "quench_ps": 13.8, "structure_from_learned_potential": {"lattice_angstrom": [[10.88, 0.0, 0.0], [0.0, 10.88, 0.0], [0.0, 0.0, 30.488]], "sites_fractional": [["Si", 0.0264, 0.0161, 0.448], ["Si", 0.2174, 0.2439, 0.451], ["Si", 0.0072, 0.5426, 0.4489], ["Si", 0.2469, 0.7169, 0.4504], ["Si", 0.5029, 0.0474, 0.4495], ["Si", 0.7267, 0.2312, 0.4423], ["Si", 0.5297, 0.5044, 0.4464], ["Si", 0.7133, 0.736, 0.445], ["Si", 0.1088, 0.3832, 0.4064], ["Si", 0.3677, 0.1467, 0.4023], ["Si", 0.1395, 0.8726, 0.4059], ["Si", 0.3801, 0.6126, 0.4031], ["Si", 0.6282, 0.3728, 0.397], ["Si", 0.875, 0.1168, 0.4036], ["Si", 0.6043, 0.8842, 0.4054], ["Si", 0.8698, 0.6416, 0.4016], ["Si", 0.9956, 0.2496, 0.3589], ["Si", 0.2537, 0.0032, 0.3588], ["Si", 0.0062, 0.7574, 0.3582], ["Si", 0.2467, 0.4951, 0.359], ["Si", 0.4983, 0.2534, 0.355], ["Si", 0.7456, 0.995, 0.3589], ["Si", 0.4948, 0.7493, 0.3582], ["Si", 0.7555, 0.5039, 0.3566], ["Si", 0.125, 0.125, 0.3122], ["Si", 0.375, 0.375, 0.3122], ["Si", 0.125, 0.625, 0.3122], ["Si", 0.375, 0.875, 0.3122], ["Si", 0.625, 0.125, 0.3122], ["Si", 0.875, 0.375, 0.3122], ["Si", 0.625, 0.625, 0.3122], ["Si", 0.875, 0.875, 0.3122], ["Si", 0.0, 0.0, 0.2676], ["Si", 0.25, 0.25, 0.2676], ["Si", 0.0, 0.5, 0.2676], ["Si", 0.25, 0.75, 0.2676], ["Si", 0.5, 0.0, 0.2676], ["Si", 0.75, 0.25, 0.2676], ["Si", 0.5, 0.5, 0.2676], ["Si", 0.75, 0.75, 0.2676], ["Si", 0.125, 0.375, 0.223], ["Si", 0.375, 0.125, 0.223], ["Si", 0.125, 0.875, 0.223], ["Si", 0.375, 0.625, 0.223], ["Si", 0.625, 0.375, 0.223], ["Si", 0.875, 0.125, 0.223], ["Si", 0.625, 0.875, 0.223], ["Si", 0.875, 0.625, 0.223], ["Si", 0.0, 0.25, 0.1784], ["Si", 0.25, 0.0, 0.1784], ["Si", 0.0, 0.75, 0.1784], ["Si", 0.25, 0.5, 0.1784], ["Si", 0.5, 0.25, 0.1784], ["Si", 0.75, 0.0, 0.1784], ["Si", 0.5, 0.75, 0.1784], ["Si", 0.75, 0.5, 0.1784], ["Si", 0.125, 0.125, 0.1338], ["Si", 0.375, 0.375, 0.1338], ["Si", 0.125, 0.625, 0.1338], ["Si", 0.375, 0.875, 0.1338], ["Si", 0.625, 0.125, 0.1338], ["Si", 0.875, 0.375, 0.1338], ["Si", 0.625, 0.625, 0.1338], ["Si", 0.875, 0.875, 0.1338], ["Si", 0.0007, 0.9998, 0.0867], ["Si", 0.2528, 0.2463, 0.0874], ["Si", 0.0007, 0.5016, 0.0904], ["Si", 0.2464, 0.7551, 0.0895], ["Si", 0.5024, 0.9956, 0.0867], ["Si", 0.7485, 0.2526, 0.0896], ["Si", 0.4994, 0.5035, 0.0878], ["Si", 0.7471, 0.7525, 0.0861], ["Si", 0.1234, 0.3758, 0.0461], ["Si", 0.3806, 0.1229, 0.0409], ["Si", 0.133, 0.8806, 0.0403], ["Si", 0.3689, 0.631, 0.0454], ["Si", 0.6365, 0.3878, 0.0435], ["Si", 0.8647, 0.1218, 0.0442], ["Si", 0.6166, 0.8663, 0.0369], ["Si", 0.8853, 0.6313, 0.0445], ["Si", 0.9742, 0.2714, 0.0054], ["Si", 0.2828, 0.976, 0.9927], ["Si", 0.0285, 0.7323, 0.9977], ["Si", 0.2283, 0.5196, 0.0024], ["Si", 0.5318, 0.2399, 0.0027], ["Si", 0.7232, 0.0183, 0.9952], ["Si", 0.4656, 0.7528, 0.9905], ["Si", 0.7877, 0.4947, 0.9972], ["Zr", 0.3452, 0.96, 0.9025], ["O", 0.8863, 0.8191, 0.5645], ["Zr", 0.8104, 0.6014, 0.7733], ["O", 0.4979, 0.6452, 0.9538], ["Zr", 0.281, 0.6471, 0.8372], ["O", 0.4341, 0.3362, 0.8733], ["O", 0.7564, 0.3366, 0.7469], ["N", 0.8944, 0.4286, 0.6644], ["O", 0.0799, 0.3045, 0.8663], ["O", 0.8686, 0.1493, 0.6131], ["O", 0.6189, 0.4341, 0.6571], ["Zr", 0.0849, 0.4998, 0.6532], ["O", 0.6742, 0.9228, 0.6039], ["Zr", 0.007, 0.7981, 0.6801], ["N", 0.2162, 0.4944, 0.7995], ["O", 0.1247, 0.6307, 0.4591], ["N", 0.1343, 0.7868, 0.5614], ["O", 0.9412, 0.8723, 0.8506], ["Zr", 0.8016, 0.4351, 0.5295], ["O", 0.295, 0.4677, 0.9588], ["O", 0.9902, 0.7794, 0.9482], ["Zr", 0.783, 0.3093, 0.6277], ["N", 0.9734, 0.6509, 0.6325], ["O", 0.3832, 0.247, 0.5792], ["Zr", 0.8203, 0.9852, 0.8852], ["O", 0.5973, 0.153, 0.7542], ["Zr", 0.1257, 0.06, 0.7256], ["O", 0.5006, 0.3133, 0.9561], ["N", 0.7353, 0.0025, 0.8224], ["O", 0.16, 0.9032, 0.6883], ["O", 0.7606, 0.175, 0.9016], ["O", 0.1245, 0.6196, 0.9867], ["O", 0.458, 0.1919, 0.6856], ["N", 0.146, 0.3274, 0.6206], ["O", 0.8736, 0.3725, 0.9821], ["O", 0.4193, 0.5161, 0.5883], ["N", 0.779, 0.5927, 0.5731], ["O", 0.9508, 0.528, 0.4999], ["O", 0.242, 0.2842, 0.5034], ["Zr", 0.029, 0.9357, 0.5581], ["O", 0.6773, 0.3413, 0.571], ["N", 0.1616, 0.6633, 0.6901], ["O", 0.7056, 0.1958, 0.6704], ["O", 0.2104, 0.8259, 0.8688], ["Zr", 0.4465, 0.4864, 0.9233], ["O", 0.6687, 0.963, 0.6994], ["N", 0.3143, 0.994, 0.7445], ["O", 0.9247, 0.2017, 0.7895], ["O", 0.8792, 0.4262, 0.884], ["Zr", 0.3224, 0.2648, 0.6442], ["O", 0.0881, 0.9813, 0.7895], ["O", 0.4372, 0.574, 0.86], ["Zr", 0.1127, 0.6061, 0.7522], ["O", 0.622, 0.1356, 0.4622], ["N", 0.505, 0.4359, 0.4952], ["O", 0.7242, 0.605, 0.7162], ["O", 0.2347, 0.0409, 0.9468], ["Zr", 0.2702, 0.3711, 0.7523], ["O", 0.7863, 0.3142, 0.4812], ["O", 0.3776, 0.9946, 0.5881], ["O", 0.9839, 0.9648, 0.4951], ["O", 0.4165, 0.0366, 0.4935], ["Zr", 0.3037, 0.7912, 0.7088], ["Zr", 0.044, 0.7516, 0.8869], ["Zr", 0.9918, 0.6537, 0.5651], ["Zr", 0.2772, 0.92, 0.8037], ["O", 0.474, 0.3828, 0.7642], ["O", 0.9129, 0.6353, 0.8512], ["O", 0.496, 0.0658, 0.8977], ["Zr", 0.7393, 0.1817, 0.7948], ["O", 0.6103, 0.6942, 0.6432], ["N", 0.1668, 0.2224, 0.767], ["Zr", 0.2895, 0.6735, 0.561], ["O", 0.3585, 0.4186, 0.6798], ["O", 0.9801, 0.9555, 0.6313], ["N", 0.3794, 0.8679, 0.9668], ["O", 0.7675, 0.5748, 0.9529], ["O", 0.2169, 0.1308, 0.6669], ["O", 0.0251, 0.2124, 0.9601], ["O", 0.739, 0.7818, 0.7761], ["N", 0.1157, 0.4305, 0.7164], ["Zr", 0.7523, 0.5865, 0.8875], ["Zr", 0.0358, 0.4778, 0.8457], ["O", 0.4302, 0.8685, 0.8436], ["O", 0.5199, 0.7633, 0.5581], ["Zr", 0.7898, 0.9952, 0.6505], ["Zr", 0.4862, 0.8659, 0.6108], ["Zr", 0.5002, 0.3837, 0.5542], ["O", 0.4577, 0.889, 0.6775], ["O", 0.3135, 0.7264, 0.4978], ["Zr", 0.5953, 0.3124, 0.7116], ["O", 0.4567, 0.6641, 0.7093], ["N", 0.1308, 0.107, 0.5665], ["Zr", 0.7075, 0.7649, 0.556], ["O", 0.3583, 0.7219, 0.625], ["N", 0.1533, 0.5364, 0.5689], ["Zr", 0.1021, 0.1534, 0.8272], ["O", 0.9961, 0.1806, 0.6941], ["O", 0.9317, 0.3578, 0.5659], ["N", 0.1443, 0.5939, 0.8785], ["N", 0.9621, 0.7251, 0.751], ["Zr", 0.9097, 0.8863, 0.7808], ["O", 0.6821, 0.5501, 0.8187], ["O", 0.5285, 0.8676, 0.7607], ["O", 0.9674, 0.0973, 0.8753], ["Zr", 0.467, 0.5688, 0.6524], ["Zr", 0.1186, 0.3576, 0.5555], ["Zr", 0.9289, 0.2602, 0.9079], ["Zr", 0.6277, 0.7776, 0.71], ["Zr", 0.3103, 0.1022, 0.543], ["O", 0.6398, 0.2767, 0.8362], ["Zr", 0.6128, 0.857, 0.8228], ["O", 0.6227, 0.4539, 0.8957], ["O", 0.2527, 0.0641, 0.8503], ["O", 0.6355, 0.6104, 0.4569], ["Zr", 0.793, 0.6022, 0.6475], ["Zr", 0.0574, 0.1497, 0.6279], ["O", 0.809, 0.7951, 0.6709], ["Zr", 0.9606, 0.3246, 0.7336], ["O", 0.6262, 0.1333, 0.9814], ["O", 0.9389, 0.9634, 0.7216], ["O", 0.7786, 0.9647, 0.9496], ["O", 0.7453, 0.7887, 0.4933], ["Zr", 0.5328, 0.4306, 0.827], ["O", 0.1302, 0.1227, 0.4594], ["O", 0.6976, 0.7738, 0.8735], ["N", 0.2486, 0.7449, 0.7756], ["Zr", 0.5751, 0.2249, 0.9007], ["O", 0.956, 0.4812, 0.7809], ["Zr", 0.4875, 0.0302, 0.7219]]}, "structure_after_r2scan": {"lattice_angstrom": [[10.88, 0.0, 0.0], [0.0, 10.88, 0.0], [0.0, 0.0, 30.488]], "sites_fractional": [["Si", 0.0269, 0.0109, 0.4474], ["Si", 0.2189, 0.2372, 0.45], ["Si", 0.0078, 0.5437, 0.4481], ["Si", 0.2463, 0.7165, 0.4495], ["Si", 0.5041, 0.0428, 0.4485], ["Si", 0.7268, 0.2266, 0.4416], ["Si", 0.5289, 0.5034, 0.4461], ["Si", 0.7137, 0.7334, 0.4444], ["Si", 0.1101, 0.3819, 0.4072], ["Si", 0.3688, 0.143, 0.402], ["Si", 0.1401, 0.8711, 0.4053], ["Si", 0.3793, 0.6115, 0.4032], ["Si", 0.6284, 0.3712, 0.3975], ["Si", 0.8755, 0.1132, 0.4037], ["Si", 0.6053, 0.882, 0.4053], ["Si", 0.8696, 0.6402, 0.401], ["Si", 0.9957, 0.2484, 0.3591], ["Si", 0.2532, 0.0022, 0.3581], ["Si", 0.006, 0.7563, 0.3577], ["Si", 0.2462, 0.4946, 0.3587], ["Si", 0.4983, 0.2529, 0.3549], ["Si", 0.7452, 0.9942, 0.3585], ["Si", 0.4946, 0.7481, 0.358], ["Si", 0.7544, 0.5025, 0.3563], ["Si", 0.125, 0.125, 0.3122], ["Si", 0.375, 0.375, 0.3122], ["Si", 0.125, 0.625, 0.3122], ["Si", 0.375, 0.875, 0.3122], ["Si", 0.625, 0.125, 0.3122], ["Si", 0.875, 0.375, 0.3122], ["Si", 0.625, 0.625, 0.3122], ["Si", 0.875, 0.875, 0.3122], ["Si", 0.0, 0.0, 0.2676], ["Si", 0.25, 0.25, 0.2676], ["Si", 0.0, 0.5, 0.2676], ["Si", 0.25, 0.75, 0.2676], ["Si", 0.5, 0.0, 0.2676], ["Si", 0.75, 0.25, 0.2676], ["Si", 0.5, 0.5, 0.2676], ["Si", 0.75, 0.75, 0.2676], ["Si", 0.125, 0.375, 0.223], ["Si", 0.375, 0.125, 0.223], ["Si", 0.125, 0.875, 0.223], ["Si", 0.375, 0.625, 0.223], ["Si", 0.625, 0.375, 0.223], ["Si", 0.875, 0.125, 0.223], ["Si", 0.625, 0.875, 0.223], ["Si", 0.875, 0.625, 0.223], ["Si", 0.0, 0.25, 0.1784], ["Si", 0.25, 0.0, 0.1784], ["Si", 0.0, 0.75, 0.1784], ["Si", 0.25, 0.5, 0.1784], ["Si", 0.5, 0.25, 0.1784], ["Si", 0.75, 0.0, 0.1784], ["Si", 0.5, 0.75, 0.1784], ["Si", 0.75, 0.5, 0.1784], ["Si", 0.125, 0.125, 0.1338], ["Si", 0.375, 0.375, 0.1338], ["Si", 0.125, 0.625, 0.1338], ["Si", 0.375, 0.875, 0.1338], ["Si", 0.625, 0.125, 0.1338], ["Si", 0.875, 0.375, 0.1338], ["Si", 0.625, 0.625, 0.1338], ["Si", 0.875, 0.875, 0.1338], ["Si", 0.0017, 0.9981, 0.0871], ["Si", 0.2539, 0.245, 0.0878], ["Si", 0.0018, 0.5005, 0.0905], ["Si", 0.247, 0.7536, 0.0894], ["Si", 0.5028, 0.9944, 0.0868], ["Si", 0.75, 0.251, 0.0899], ["Si", 0.5005, 0.5015, 0.0882], ["Si", 0.7484, 0.7513, 0.0864], ["Si", 0.1248, 0.3736, 0.0463], ["Si", 0.3795, 0.1199, 0.0406], ["Si", 0.1318, 0.8781, 0.04], ["Si", 0.3698, 0.6276, 0.0459], ["Si", 0.6367, 0.3848, 0.0438], ["Si", 0.8658, 0.119, 0.0448], ["Si", 0.6173, 0.8635, 0.0371], ["Si", 0.8847, 0.6287, 0.0444], ["Si", 0.9761, 0.2671, 0.0066], ["Si", 0.2839, 0.9705, 0.9931], ["Si", 0.0289, 0.7278, 0.9977], ["Si", 0.229, 0.5177, 0.0031], ["Si", 0.5333, 0.2351, 0.004], ["Si", 0.725, 0.0157, 0.9962], ["Si", 0.4676, 0.7471, 0.9916], ["Si", 0.7892, 0.4881, 0.9981], ["Zr", 0.3476, 0.9502, 0.9034], ["O", 0.8908, 0.8103, 0.5642], ["Zr", 0.8136, 0.5875, 0.774], ["O", 0.5017, 0.639, 0.955], ["Zr", 0.2853, 0.6357, 0.8376], ["O", 0.4361, 0.3274, 0.8753], ["O", 0.7627, 0.3218, 0.7481], ["N", 0.8977, 0.4158, 0.6623], ["O", 0.0824, 0.292, 0.8666], ["O", 0.8694, 0.1413, 0.6132], ["O", 0.6208, 0.4199, 0.6586], ["Zr", 0.0849, 0.4826, 0.6539], ["O", 0.6786, 0.9128, 0.6053], ["Zr", 0.0123, 0.7871, 0.6794], ["N", 0.2251, 0.4827, 0.7992], ["O", 0.1234, 0.6329, 0.46], ["N", 0.1413, 0.78, 0.5627], ["O", 0.9458, 0.8609, 0.8505], ["Zr", 0.8109, 0.4253, 0.529], ["O", 0.2962, 0.4646, 0.9595], ["O", 0.9895, 0.7734, 0.9477], ["Zr", 0.7786, 0.2979, 0.6289], ["N", 0.9798, 0.6388, 0.6323], ["O", 0.3867, 0.2393, 0.5787], ["Zr", 0.8253, 0.9732, 0.8867], ["O", 0.6027, 0.1403, 0.7557], ["Zr", 0.1291, 0.0468, 0.7251], ["O", 0.5009, 0.3079, 0.9573], ["N", 0.738, 0.9897, 0.8242], ["O", 0.1661, 0.8912, 0.6877], ["O", 0.7649, 0.1645, 0.9002], ["O", 0.1268, 0.6177, 0.9858], ["O", 0.4593, 0.1814, 0.6879], ["N", 0.1526, 0.3192, 0.6204], ["O", 0.8759, 0.3672, 0.983], ["O", 0.424, 0.5067, 0.5889], ["N", 0.7858, 0.585, 0.5737], ["O", 0.9467, 0.5297, 0.4983], ["O", 0.2498, 0.2713, 0.5031], ["Zr", 0.0325, 0.9272, 0.5583], ["O", 0.6825, 0.337, 0.571], ["N", 0.1662, 0.651, 0.6907], ["O", 0.705, 0.1809, 0.671], ["O", 0.2147, 0.8143, 0.8691], ["Zr", 0.45, 0.4793, 0.9255], ["O", 0.675, 0.9484, 0.7008], ["N", 0.3185, 0.9837, 0.7448], ["O", 0.9275, 0.1873, 0.7919], ["O", 0.8841, 0.4153, 0.8847], ["Zr", 0.3284, 0.2519, 0.6443], ["O", 0.0937, 0.9693, 0.7896], ["O", 0.4397, 0.5648, 0.8616], ["Zr", 0.1182, 0.5971, 0.7522], ["O", 0.6213, 0.1326, 0.4621], ["N", 0.503, 0.4351, 0.4951], ["O", 0.7293, 0.5917, 0.7168], ["O", 0.2367, 0.033, 0.9466], ["Zr", 0.2727, 0.3581, 0.7522], ["O", 0.7868, 0.3072, 0.4813], ["O", 0.3892, 0.989, 0.589], ["O", 0.9903, 0.9556, 0.4949], ["O", 0.4199, 0.0262, 0.493], ["Zr", 0.3082, 0.7793, 0.7079], ["Zr", 0.0475, 0.7412, 0.8871], ["Zr", 0.9989, 0.6453, 0.5651], ["Zr", 0.2842, 0.908, 0.8036], ["O", 0.4776, 0.3696, 0.7647], ["O", 0.9169, 0.6231, 0.8507], ["O", 0.4979, 0.0575, 0.8985], ["Zr", 0.7418, 0.1693, 0.7975], ["O", 0.6141, 0.6818, 0.6442], ["N", 0.1615, 0.2123, 0.7669], ["Zr", 0.2967, 0.6679, 0.5598], ["O", 0.3614, 0.407, 0.6796], ["O", 0.9825, 0.9474, 0.632], ["N", 0.3803, 0.8618, 0.968], ["O", 0.7698, 0.566, 0.9531], ["O", 0.2172, 0.123, 0.6673], ["O", 0.028, 0.206, 0.9616], ["O", 0.7433, 0.7674, 0.7772], ["N", 0.1187, 0.418, 0.7169], ["Zr", 0.7562, 0.5736, 0.8878], ["Zr", 0.038, 0.4648, 0.8459], ["O", 0.4345, 0.8566, 0.8444], ["O", 0.5229, 0.7532, 0.5588], ["Zr", 0.7937, 0.9855, 0.6513], ["Zr", 0.4917, 0.8552, 0.6116], ["Zr", 0.5044, 0.3769, 0.5533], ["O", 0.4642, 0.8778, 0.6785], ["O", 0.315, 0.7252, 0.497], ["Zr", 0.5994, 0.3005, 0.714], ["O", 0.461, 0.6524, 0.7099], ["N", 0.1371, 0.0962, 0.5678], ["Zr", 0.7124, 0.7561, 0.555], ["O", 0.3621, 0.7131, 0.6264], ["N", 0.1607, 0.53, 0.5653], ["Zr", 0.1046, 0.1383, 0.8286], ["O", 0.9962, 0.1679, 0.6947], ["O", 0.9474, 0.3489, 0.5622], ["N", 0.1469, 0.5828, 0.8777], ["N", 0.9659, 0.7122, 0.7512], ["Zr", 0.9142, 0.8729, 0.7811], ["O", 0.6838, 0.5368, 0.8191], ["O", 0.5316, 0.8538, 0.7618], ["O", 0.9737, 0.0838, 0.8773], ["Zr", 0.4695, 0.557, 0.6527], ["Zr", 0.1325, 0.3492, 0.5542], ["Zr", 0.9333, 0.2488, 0.909], ["Zr", 0.6322, 0.7639, 0.711], ["Zr", 0.3164, 0.0912, 0.5429], ["O", 0.6359, 0.2638, 0.8369], ["Zr", 0.617, 0.8429, 0.8239], ["O", 0.6257, 0.4422, 0.8963], ["O", 0.2582, 0.0531, 0.8498], ["O", 0.6336, 0.6101, 0.4567], ["Zr", 0.7975, 0.5925, 0.6467], ["Zr", 0.0577, 0.1459, 0.6274], ["O", 0.8154, 0.7818, 0.6711], ["Zr", 0.9682, 0.3058, 0.7367], ["O", 0.6288, 0.1313, 0.9808], ["O", 0.9466, 0.9493, 0.722], ["O", 0.7813, 0.9601, 0.9509], ["O", 0.7476, 0.7851, 0.493], ["Zr", 0.5326, 0.4191, 0.8286], ["O", 0.1271, 0.1203, 0.459], ["O", 0.7022, 0.7606, 0.8745], ["N", 0.2511, 0.7334, 0.7756], ["Zr", 0.5778, 0.2157, 0.9027], ["O", 0.9615, 0.4688, 0.7816], ["Zr", 0.4942, 0.0186, 0.7227]]}, "definitions": "The barrier for holes is the channel's valence edge less the insulator's, and that for electrons is the insulator's conduction edge less the channel's. By our own rule, the glass's valence edge passes over one filled level for every 20 anions, which in oxides usually puts it 0.2 to 0.7 eV under the highest, and with nitrogen can put it further. Its conduction edge passes over up to as many empty levels that are spread over fewer than ten atoms.", "run_times": ["r²SCAN and HSE06 on the channel's crystal in our DFT code (8 atoms): 26 s on 16 vCPUs (Intel Xeon).", "melt, quench and vibrations of the glass with PET-MAD, 6 runs (101 atoms): 2,112 to 2,162 s each on 4 vCPUs (AMD EPYC).", "r²SCAN relaxation of the glass in our DFT code, 6 runs (101 atoms): 88 to 740 s each on 16 vCPUs (AMD EPYC).", "levels of the glass in our DFT code, once with HSE06 and twice with dielectric-dependent PBE0, 6 runs (101 atoms): 194 to 850 s each on 16 vCPUs (AMD EPYC, Intel Xeon).", "melt and quench of the insulator on the channel with PET-MAD, 10 runs (218 atoms): 672 to 1,365 s each on 16 vCPUs (AMD EPYC, Intel Xeon).", "r²SCAN relaxation of the stack in our DFT code, 10 runs (218 atoms): 125 to 388 s each on 16 vCPUs (AMD EPYC, Intel Xeon)."]}